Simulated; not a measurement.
{"material": "Al0.67Sc0.33N with Ga on 8.33% of the cation sites, as a (0001) film at +2% biaxial strain", "wanted": "its permittivity, stiffness and piezoelectric constants", "series": ["Al0.67Sc0.33N with 4 X on cation sites, in a cell of 48 formula units, as a film at +2% strain: the element X changes", "Al0.67Sc0.33N with 4 Ga on cation sites, in a cell of 48 formula units, as a film: the strain changes", "Al0.67Sc0.33N with n Ga on cation sites, in a cell of 48 formula units, as a film at +2% strain: the number n changes"], "method": "Plane-wave PAW DFT in our DFT code, at 0 K, in a neutral periodic cell of 48 formula units, Al28Sc16Ga4N48, with a smooth cutoff centred at 570 eV (510 in HSE06). Structures were searched with the learned potential PET-MAD, and relaxed on the forces of r²SCAN+rVV10. The cations are in one fixed quasi-random arrangement. The film is a bulk cell with no surfaces, whose plane is held at this strain from the same composition's stress-free wurtzite phase (positive is tensile). Its height is free. Values in r²SCAN, PBEsol and LDA are each relaxed again in that functional, on its own lattice. Gaps are between the last filled and the first empty level on four k-points that include Γ, after a search for lower electronic states, and HSE06's are on the r²SCAN+rVV10 structures. Optical permittivities and Born charges are by perturbation theory, on k-points that our DFT code refines. The ions' harmonic response, the stiffness and the Berry phases are by finite differences on the k-point (¼, ¼, ¼).", "definitions": "Permittivities are relative and at fixed strain, stiffnesses are at fixed field, and piezoelectric constants are the proper ones. All are those of one domain, with no part from moving walls, hopping defects or a change of phase. Axis 3 is c, from a cation to the anion that it bonds along c, and the tensors are averaged about it. d33f = e33/C33 and e31f = e31 − e33·C13/C33 are a clamped film's, kt² = e33²/(e33² + ε₀·ε33·C33), and the sound speed is the longitudinal one at open circuit. Stiffnesses are the slopes of the stress in the strained state, and C13 is that of σ3. The effective polar frequency is that at which one vibration with all the Born charges' strength would give the ions' part of the permittivity. The shifts are means along axis 3, for a field or a strain along it, and linearity is tested only there. Coordinations are Hoppe's effective ones.", "known_errors": ["Mean errors of r²SCAN+rVV10 against measurements at room temperature, with marks that were set beforehand: undoped wurtzites' stiffness, 5% on 15 values (mark 10%); undoped wurtzites' piezoelectric constants, 17% on 6 values (mark 20%); undoped wurtzites' static permittivity, 8% on 5 values (mark 15%); AlScN's stiffness, 5% on 14 values (mark 10%) and 8% on 6 changes with doping (mark 50%); AlScN's piezoelectric constants e, 10% on 11 values (mark 20%) and 22% on 2 changes with doping (mark 50%); AlScN's piezoelectric constants d, 13% on 7 values (mark 30%); d33 in wurtzite alloys other than AlScN, 57% on 4 values (mark 30%), which misses; their gain in d33, 37% on 6 changes with doping (mark 50%); AlN alloys' coupling, 36% on 7 values (mark 30%) and 65% on 2 changes with doping (mark 50%), which misses; AlN alloys' sound speed, 6% on 5 values (mark 7%) and 20% on 3 changes with doping (mark 50%); AlN alloys' static permittivity, 19% on 8 values (mark 20%); wurtzites' optical permittivity, 12% on 11 values (mark 10%) and 37% on 5 changes with doping (mark 50%), which misses.", "For AlN and its alloys alone, the sizes were off by these amounts: static permittivity −35 to +15% (9 values); constants e −13 to +24% (14 values); constants d −22 to +28% (9 values); coupling −4 to +94% (7 values); stiffness −16 to +14% (19 values); optical permittivity −6 to −3% (3 values).", "Most alloys' measured values are films' or resonators', and laboratories differ by up to about half, so that error may not all be the method's. Strained films, GaN's piezoelectric constants and hosts other than AlN, GaN and ZnO weren't checked against measurements.", "Against denser k-meshes, in three alloys, the semilocal permittivities, stiffnesses and e33 moved by 0.2% at most, and the shears' e by under 2%.", "In 8 polar cells VASP, along our DFT code's patterns of shifts, differed on average by 12.6% in the ions' part of ε33, 1.2% in e33 and 0.3% in C33.", "In 12 nitride alloys, the standard deviation between two or three quasi-random arrangements was 0 to 8% in e33, 1 to 12% in d33f and 0 to 5% in ε33."], "phases": {"wurtzite": {"static_permittivity_33": {"r²SCAN+rVV10": 15.13, "r²SCAN": 15.01, "PBEsol": 16.56, "LDA": 16.49}, "static_permittivity_11": {"r²SCAN+rVV10": 9.9, "r²SCAN": 9.96, "PBEsol": 10.47, "LDA": 10.26}, "optical_permittivity_33": {"r²SCAN+rVV10": 5.4, "r²SCAN": 5.37, "PBEsol": 5.94, "LDA": 5.88}, "optical_permittivity_11": {"r²SCAN+rVV10": 5.12, "r²SCAN": 5.1, "PBEsol": 5.56, "LDA": 5.52}, "e33_C_per_m2": {"r²SCAN+rVV10": 3.22, "r²SCAN": 3.1, "PBEsol": 3.47, "LDA": 3.67}, "e31_C_per_m2": {"r²SCAN+rVV10": -0.7, "r²SCAN": -0.65, "PBEsol": -0.75, "LDA": -0.81}, "e15_C_per_m2": {"r²SCAN+rVV10": -0.12, "r²SCAN": -0.11, "PBEsol": -0.14, "LDA": -0.15}, "d33f_pm_per_V": {"r²SCAN+rVV10": 19.33, "r²SCAN": 18.25, "PBEsol": 24.29, "LDA": 25.16}, "e31f_C_per_m2": {"r²SCAN+rVV10": -3.19, "r²SCAN": -2.95, "PBEsol": -3.86, "LDA": -4.26}, "thickness_coupling_kt2_percent": {"r²SCAN+rVV10": 31.7, "r²SCAN": 29.8, "PBEsol": 36.5, "LDA": 38.7}, "C33_GPa": {"r²SCAN+rVV10": 166, "r²SCAN": 170, "PBEsol": 143, "LDA": 146}, "C11_GPa": {"r²SCAN+rVV10": 293, "r²SCAN": 291, "PBEsol": 279, "LDA": 295}, "C12_GPa": {"r²SCAN+rVV10": 139, "r²SCAN": 134, "PBEsol": 139, "LDA": 151}, "C13_GPa": {"r²SCAN+rVV10": 129, "r²SCAN": 126, "PBEsol": 128, "LDA": 137}, "C44_GPa": {"r²SCAN+rVV10": 114, "r²SCAN": 113, "PBEsol": 108, "LDA": 114}, "sound_speed_along_c_km_per_s": {"r²SCAN+rVV10": 8.26, "r²SCAN": 8.25, "PBEsol": 7.92, "LDA": 8.03}, "gap_eV": {"r²SCAN+rVV10": 3.19, "r²SCAN": 3.26, "PBEsol": 2.67, "LDA": 2.57, "HSE06": 4.05}, "lattice_constants_A": {"r²SCAN+rVV10": [3.331, 4.884], "r²SCAN": [3.334, 4.908], "PBEsol": [3.337, 4.853], "LDA": [3.313, 4.789]}, "what_explains_them_in_r²SCAN+rVV10": {"c_over_a": 1.466, "mean_u": 0.4068, "least_and_most_buckling_of_a_column_A": [0.25, 0.56], "volume_per_cation_site_A3": 23.47, "density_g_per_cm3": 3.576, "by_element": {"Al": {"coordination": 4.0, "bond_A": 1.92, "bader_charge_e": 2.49, "born_charge_11_33_e": [2.65, 2.81], "shift_against_N_pm_per_MV_per_cm": 0.32, "shift_against_N_pm_per_percent_of_strain": 1.4}, "Sc": {"coordination": 4.1, "bond_A": 2.096, "bader_charge_e": 1.89, "born_charge_11_33_e": [2.99, 3.34], "shift_against_N_pm_per_MV_per_cm": 0.56, "shift_against_N_pm_per_percent_of_strain": 2.46}, "Ga": {"coordination": 4.0, "bond_A": 1.972, "bader_charge_e": 1.63, "born_charge_11_33_e": [2.67, 2.91], "shift_against_N_pm_per_MV_per_cm": 0.4, "shift_against_N_pm_per_percent_of_strain": 1.2}, "N": {"coordination": 3.8, "bond_A": 1.966, "bader_charge_e": -2.22, "born_charge_11_33_e": [-2.77, -3.0]}}, "mean_stress_in_the_plane_GPa": 5.3, "effective_polar_frequency_11_33_per_cm": [584, 443], "ions'_part_of_the_permittivity_33": {"linear": 9.74, "between fields of ±1 MV/cm": 9.73}, "with_the_ions_clamped": {"e33_C_per_m2": -0.4, "C33_GPa": 339}, "ions'_part_of_e33_C_per_m2": {"linear": 3.62, "between strains of ±0.5%": 3.62}}}}, "changes": {"from": "Al0.67Sc0.33N with Ga on 8.33% of the cation sites, as a (0001) film at 0% biaxial strain", "the wurtzite phase's static permittivity along c": {"r²SCAN+rVV10": 2.06, "r²SCAN": 1.97, "PBEsol": 2.55, "LDA": 2.64, "methods_agree_on_the_sign": "yes"}, "the wurtzite phase's e33, in C/m²": {"r²SCAN+rVV10": 0.76, "r²SCAN": 0.75, "PBEsol": 0.88, "LDA": 0.91, "methods_agree_on_the_sign": "yes"}, "the wurtzite phase's d33 with its plane clamped, in pm/V": {"r²SCAN+rVV10": 7.7, "r²SCAN": 7.32, "PBEsol": 10.63, "LDA": 10.73, "methods_agree_on_the_sign": "yes"}, "the wurtzite phase's thickness coupling kt², in %": {"r²SCAN+rVV10": 11.9, "r²SCAN": 11.6, "PBEsol": 14.3, "LDA": 14.1, "methods_agree_on_the_sign": "yes"}, "the wurtzite phase's C33, in GPa": {"r²SCAN+rVV10": -45, "r²SCAN": -45, "PBEsol": -46, "LDA": -46, "methods_agree_on_the_sign": "yes"}}, "r²SCAN+rVV10_structure_of_the_wurtzite_phase": {"cell_A": [[9.994, 0.0, 0.0], [0.0, 11.54, 0.0], [0.0, 0.0, 9.768]], "fractional_positions": {"Al": "0.9989 0.0100 0.0032; 0.1658 0.2421 0.0047; 0.9973 0.1597 0.2545; 0.9935 0.0072 0.5055; 0.1520 0.2535 0.5015; 0.9944 0.1688 0.7543; 0.1570 0.9260 0.2569; 0.9904 0.4944 0.5101; 0.9955 0.6709 0.7447; 0.1591 0.9219 0.7515; 0.3328 0.1681 0.2636; 0.5060 0.4063 0.2645; 0.5110 0.2467 0.5029; 0.3408 0.4959 0.0119; 0.5017 0.7479 0.0003; 0.5104 0.9198 0.2593; 0.5141 0.7509 0.5062; 0.5051 0.9117 0.7477; 0.8334 0.2430 0.0043; 0.6695 0.1602 0.2589; 0.6737 0.9982 0.5068; 0.8327 0.2483 0.5034; 0.6744 0.1638 0.7497; 0.8365 0.9222 0.2592; 0.6777 0.5019 0.5037; 0.8284 0.7518 0.5092; 0.6724 0.6689 0.7542; 0.8394 0.9229 0.7482", "Sc": "0.1597 0.4105 0.2348; 0.9977 0.4984 0.9800; 0.1617 0.7558 0.9972; 0.1576 0.7550 0.4902; 0.3333 0.9990 0.0001; 0.5009 0.2519 0.9971; 0.3361 0.9971 0.4856; 0.3288 0.1651 0.7319; 0.5058 0.4180 0.7344; 0.3394 0.6726 0.2416; 0.3297 0.4945 0.4830; 0.3343 0.6686 0.7426; 0.6700 0.9994 0.9924; 0.8309 0.4111 0.2421; 0.8349 0.7580 0.9888; 0.6702 0.6690 0.2437", "Ga": "0.1643 0.4120 0.7571; 0.9925 0.6721 0.2589; 0.8294 0.4114 0.7545; 0.6588 0.4976 0.0031", "N": "0.9967 0.0023 0.1990; 0.1648 0.2293 0.2001; 0.9935 0.1669 0.4485; 0.1433 0.4116 0.4480; 0.9993 0.0075 0.6982; 0.1459 0.2529 0.6950; 0.9993 0.1719 0.9492; 0.1817 0.4068 0.9680; 0.9942 0.5143 0.1916; 0.1577 0.7629 0.2194; 0.9806 0.6572 0.4629; 0.1479 0.9301 0.4484; 0.9975 0.5016 0.7113; 0.1536 0.7593 0.7091; 0.9991 0.6687 0.9358; 0.1531 0.9298 0.9467; 0.3370 0.0012 0.2275; 0.5019 0.2435 0.2166; 0.3310 0.1832 0.4634; 0.5195 0.4097 0.4626; 0.3339 0.9837 0.7037; 0.5161 0.2403 0.6985; 0.3240 0.1698 0.9457; 0.4949 0.4246 0.9475; 0.3472 0.4887 0.2163; 0.5053 0.7676 0.1933; 0.3473 0.6768 0.4616; 0.5214 0.9103 0.4529; 0.3207 0.4945 0.6949; 0.5180 0.7521 0.6992; 0.3409 0.6588 0.9707; 0.5005 0.9025 0.9404; 0.6702 0.0005 0.2089; 0.8332 0.2319 0.1984; 0.6712 0.1616 0.4539; 0.8325 0.4119 0.4580; 0.6706 0.9994 0.7043; 0.8333 0.2456 0.6975; 0.6774 0.1710 0.9423; 0.8195 0.4041 0.9587; 0.6524 0.4916 0.2035; 0.8411 0.7659 0.2025; 0.6715 0.6661 0.4570; 0.8359 0.9176 0.4566; 0.6822 0.5117 0.6971; 0.8326 0.7563 0.7073; 0.6583 0.6626 0.9521; 0.8491 0.9303 0.9396"}}, "run_times": ["one phase's search with PET-MAD, and its r²SCAN+rVV10 relaxations in our DFT code, 2 runs (96 atoms): 180 to 212 s each on 8 vCPUs (AMD EPYC).", "one phase's r²SCAN+rVV10 relaxations in our DFT code as a clamped film, with starts and steps from PET-MAD (96 atoms): 124 s on 8 vCPUs (AMD EPYC).", "r²SCAN+rVV10 relaxations and responses to fields and strains, for 1 phase, in our DFT code (96 atoms): 1,014 s on 16 vCPUs (AMD EPYC).", "the phases relaxed again in r²SCAN, in our DFT code, with steps from PET-MAD (96 atoms): 53 s on 8 vCPUs (AMD EPYC).", "r²SCAN relaxations and responses to fields and strains, for 1 phase, in our DFT code (96 atoms): 389 s on 16 vCPUs (AMD EPYC).", "the phases relaxed again in PBEsol, in our DFT code, with steps from PET-MAD (96 atoms): 49 s on 8 vCPUs (AMD EPYC).", "PBEsol relaxations and responses to fields and strains, for 1 phase, in our DFT code (96 atoms): 315 s on 16 vCPUs (AMD EPYC).", "the phases relaxed again in LDA, in our DFT code, with steps from PET-MAD (96 atoms): 53 s on 8 vCPUs (AMD EPYC).", "LDA relaxations and responses to fields and strains, for 1 phase, in our DFT code (96 atoms): 329 s on 16 vCPUs (AMD EPYC).", "HSE06 single points in our DFT code, with a search for lower electronic states (96 atoms): 12 s on one H200."]}